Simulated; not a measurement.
{"formula": "TlBa2ReO6", "space_group": "R-3", "property": "spin–orbit splittings at the band edges", "method": {"name": "r²SCAN with spin–orbit coupling", "program": "dft", "known_error": "In our tests on 11 semiconductors with no atom heavier than tellurium, r²SCAN's split-off energies were typically 5% under the measured ones (in Carrier and Wei, arXiv:cond-mat/0403409), while its gaps are usually too narrow, and its spin splittings have had only one test against measurement (Sakano et al., arXiv:1205.3005)."}, "notes": ["The bands, and so the gap, were made self-consistent with spin–orbit coupling, with no atom moved.", "The crystal has an inversion, which with time reversal keeps every level twofold, so no band's spins are split.", "Coordinates of k are in the reciprocal axes of the conventional cell.", "The remaining notes are on the crystal's structure and ground state.", "The gap in r²SCAN is typically 20 to 30% too narrow, by our tests.", "With spin–orbit coupling a gap in r²SCAN is usually too narrow, so it needn't be nearer the real one than the gap without."], "structure": {"cell": {"a": 6.39, "c": 14.371}, "sites": [["Tl", "3a", 0, 0, 0], ["Ba", "6c", 0, 0, 0.2567], ["Re", "3b", 0, 0, 0.5], ["O", "18f", 0.0331, 0.2546, 0.576]], "relaxed_in": "r²SCAN", "starting_structure": "a calculated one from the Alexandria database"}, "values": {"r²SCAN_gap_without_the_coupling_eV": 1.67, "r²SCAN_gap_with_the_coupling_eV": 1.55, "valence_top_at": "zone-boundary point k = (0.5, 0, 0.5)", "conduction_bottom_at": "zone-boundary point k = (0.5, 0, 0.5)", "valence_spin_splitting_meV": 0, "valence_spin_splitting_coefficient_α_eV_Å": 0, "conduction_spin_splitting_meV": 0, "conduction_spin_splitting_coefficient_α_eV_Å": 0}, "ground_state": {"method": "r²SCAN", "program": "dft", "energy_above_hull_meV_per_atom": 28, "magnetic_order": "none"}, "notes_on_the_results": {"notes": ["Without the coupling, the conduction edge at the zone-boundary point k = (0.5, 0, 0.5) has three levels within 480 meV. With it, the second pair of levels there lies 338 meV higher than the first, and the third 756 meV higher. The closest fit to one threefold level has a split-off energy of 486 meV, with the reverse of the coupling's sign in p orbitals. That doesn't count as a value, since levels so far apart may be unrelated, and fit by chance.", "Without the coupling, the valence edge isn't a threefold level that lies clear of the other bands, so it gets no split-off energy."]}, "run_times": {"this_property": ["r²SCAN+SOC single point with band energies (10 atoms, 4×4×4 k-mesh, with a search for the band edges over many further k-points): 9 s on 16 vCPUs (Intel Xeon)."]}}